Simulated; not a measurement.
{"formula": "Sc4MgPdGa2", "space_group": "R-3m", "property": "orbital make-up of the electronic states", "method": {"name": "r²SCAN, with Löwdin's projections of the states", "program": "our DFT code", "known_error": "In our tests on 61 crystals, our DFT code and VASP agreed within 0.05 eV on a centre and 1 point on a share nine times in ten, but another choice of orbitals often changes a share by 10 to 60% of itself, and typically moves a centre by 0.1 eV, or by 0.3 for an early metal's d and 0.7 for a metal's p."}, "notes": ["Our DFT code projects the states on free atoms' orbitals, made orthogonal by Löwdin's method, and our own script averages over energy, so counts and shares are approximate.", "A shell's centre is the mean energy of the middle 80% of its filled states, over all its element's atoms, and its marks are the means around their 10% and 90% points. Its count includes its share of the bonds, so a formally empty shell has one too.", "Energies are from the Fermi level, and states are counted down to −12 eV, or −17 for Sc 3d, Ga 4s and Ga 4p. A shell may have gaps between its marks, so its centre is a mean and needn't be a level. Weight in a distant band can pull a mark far out, and the centre too.", "Densities of states are of both spins, and are converged to about 5%, except beside narrow peaks and in dips. Those at the Fermi level are averaged over about 0.1 eV, so beside a steep edge they take in its tail.", "The rest of the states lies in shells that aren't named, such as most elements' outer s, or in no orbital, as between the atoms. Most metals' empty p shells aren't projected on, so their neighbours' counts and shares take in part of that weight.", "The d shell of Sc is wide enough to take in part of the neighbours' states, so its weight in the filled states and at the Fermi level can be too high."], "structure": {"cell": {"a": 4.782, "c": 23.412}, "sites": [["Sc", "6c", 0, 0, 0.1311], ["Sc", "6c", 0, 0, 0.3833], ["Mg", "3a", 0, 0, 0], ["Pd", "3b", 0, 0, 0.5], ["Ga", "6c", 0, 0, 0.2576]], "relaxed_in": "r²SCAN", "starting_structure": "a calculated one from the Alexandria database"}, "values": {"filled_shells": {"Sc 3d": {"electrons_per_atom": 1.9, "centre_eV": -1.88, "lower_mark_eV": -4.6, "upper_mark_eV": -0.3}, "Pd 4d": {"electrons_per_atom": 9.3, "centre_eV": -3.7, "lower_mark_eV": -4.2, "upper_mark_eV": -2.7}, "Ga 4s": {"electrons_per_atom": 1.3, "centre_eV": -6.66, "lower_mark_eV": -7.7, "upper_mark_eV": -3.4}, "Ga 4p": {"electrons_per_atom": 3.0, "centre_eV": -2.32, "lower_mark_eV": -4.4, "upper_mark_eV": -0.8}}, "states_at_the_fermi_level_per_eV_per_atom": 0.42, "mean_states_per_eV_per_atom_in_ranges_from_the_fermi_level": {"−1.5 to 0 eV": 0.54, "−0.3 to 0 eV": 0.44, "0 to 0.3 eV": 0.55, "0 to 1.5 eV": 1.04}, "shares_at_the_fermi_level_percent": {"Sc 3d": 75, "Ga 4p": 6, "Pd 4d": 5, "Ga 4s": 1, "the rest": 14}, "states_at_the_fermi_level_per_eV_per_atom_of_its_element": {"Sc 3d": 0.63, "Pd 4d": 0.16, "Ga 4s": 0.013, "Ga 4p": 0.097}}, "ground_state": {"method": "r²SCAN", "program": "our DFT code", "energy_above_hull_meV_per_atom": 33, "magnetic_order": "none"}, "notes_on_the_results": {"notes": ["Within 1.5 eV of the Fermi level the density of states, per eV and atom and averaged over about 0.1 eV, is highest (1.59) at the upper end of that range. Within 1.5 eV of the Fermi level it is lowest (0.40) at −0.05 eV."]}, "run_times": {"this_property": ["Our DFT code, r²SCAN single point with density of states (8 atoms, 9×9×9 k-mesh, 16×16×16 k-mesh for the density of states): 20 s on 16 vCPUs (AMD EPYC)."]}}